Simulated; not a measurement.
{"formula": "Li3NpV2S6", "space_group": "C2/m", "property": "band gap", "method": {"name": "HSE06, without phonons or spin–orbit coupling", "program": "dft", "known_error": "We have no test on such magnets, and in our tests on four magnetic dioxides of actinides HSE06 missed the measured gap by 0.3 eV on average."}, "notes": ["Whether the gap is direct is judged in the zone of the magnetic cell, which is twice as large as the crystal's primitive cell and folds its bands.", "HSE06 can open a false gap in a magnetic chalcogenide, pnictide or intermetallic compound of V, Cr, Fe, Co or Ni that is really a metal, or make a real gap far too wide: in one of our tests three times the measured one.", "Spin–orbit coupling, which is left out, splits a partly filled f shell, and may change this gap markedly.", "The remaining notes are on the crystal's structure and ground state.", "A partly filled 5f shell has several states in r²SCAN, and a calculation can end in one that is up to 0.1 eV per atom above the lowest, with another gap and another ranking of the magnetic orders.", "The ground state's moments on neptunium are the spins alone, without the orbital moments that spin–orbit coupling brings. The real moments on neptunium, and their order, may be quite different, or they may vanish.", "r²SCAN puts the filled 5f levels of neptunium too high and the empty ones too low, so the real gap may be much wider than r²SCAN's.", "r²SCAN can choose the wrong magnetic order, or give one to a crystal that really has none."], "caution": "Some of these results are doubtful; see the notes after them.", "structure": {"cell": {"a": 6.352, "b": 10.822, "c": 6.495, "beta": 108.91}, "sites": [["Li", "2a", 0, 0, 0], ["Li", "4g", 0, 0.3277, 0], ["Np", "2d", 0, 0.5, 0.5], ["V", "4h", 0, 0.1573, 0.5], ["S", "4i", 0.2287, 0, 0.7449], ["S", "8j", 0.2459, 0.1779, 0.2652]], "relaxed_in": "r²SCAN", "starting_structure": "a calculated one from the Alexandria database"}, "values": {"band_gap_eV": 1.35, "gap_type": "indirect", "least_direct_gap_eV": 1.41, "band_gap_with_spin_orbit_eV": null}, "ground_state": {"method": "r²SCAN", "program": "dft", "energy_above_hull_meV_per_atom": 1, "band_gap_eV": 0.5, "band_gap_with_spin_orbit_eV": 0.49, "magnetic_order": "antiferromagnetic"}, "notes_on_the_results": {"notes": ["HSE06's state is the lower of two that were found with the d or f orbitals filled differently, by 2 meV per atom.", "HSE06 with spin–orbit coupling isn't set up here for magnets. The change that the coupling makes in r²SCAN would leave a gap of 1.34 eV, but what it does to this partly filled shell there needn't hold in HSE06."]}, "run_times": {"this_property": ["HSE06 single point with band energies, 2 runs (24 atoms, 24 k-points, bands at 4 k-points, spin-polarised): 10 to 16 min each on 16 vCPUs (Intel Xeon).", "PBEsol+U single point, 4 runs (24 atoms, 9 k-points, spin-polarised): 21 s to 5.7 min each on 4 vCPUs (Intel Xeon), summing to 12 min.", "PBEsol+U search for the lowest filling of the orbitals (24 atoms, 9 k-points, spin-polarised, light settings): 6.0 min on 4 vCPUs (Intel Xeon).", "Together these used 8.2 vCPU-hours."]}}